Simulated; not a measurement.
{"formula": "NaEuPS4", "space_group": "P2_1/m", "property": "relaxed structure and formation energy", "method": {"name": "r²SCAN", "program": "dft", "known_error": "On compounds other than oxides and halides in our tests, it missed measured formation enthalpies by 0.06 eV per atom and volumes by 1.6% on average. Its competing phases and elements may have used any of our builds. Put on one zero, their energies agreed within 0.13 meV per atom in nine of ten, but about one magnetic run in fifty ended in another state."}, "notes": ["A learned potential took the relaxation's first steps, and DFT finished it. No distortion of lower symmetry was looked for, except any that an order of spins or orbitals brings, so the crystal may be unstable against one.", "The hull is built from a list of measured and predicted phases of these elements, in the same method. Most of those were relaxed by a learned potential and then loosely by DFT, which in a few left the potential's cell as it was.", "A label such as S1 counts that element's sites, in the structure's order.", "r²SCAN can make the volume of a compound of divalent Eu 5% too small.", "r²SCAN can choose the wrong magnetic order, or give one to a crystal that really has none."], "caution": "Some of these results are doubtful; see the notes after them.", "values": {"formation_energy_eV_per_atom": -1.259, "energy_above_hull_meV_per_atom": 10, "cohesive_energy_eV_per_atom": 3.9, "band_gap_eV": 0.4, "gap_is_direct": false, "least_direct_gap_eV": 0.41, "density_g_per_cm3": 3.27, "volume_Å3_per_atom": 24.24, "magnetic_order": "ferromagnetic", "kind_of_order_is_decided_in_this_method": false, "net_moment_μB_per_formula_unit": 7.0, "dimensions_of_bonding": 3, "is_polar": false, "nearest_neighbours_Å": {"P–S": 2.02, "Na–S": 2.93, "Eu–S": 2.95}, "neighbours": {"Na": "7 S (5 at 2.93 to 3.06 and 2 at 3.53 Å) [1 more S at 3.71 Å]", "Eu": "8 S at 2.95 to 3.40 Å [1 more S at 3.69 Å]", "P": "4 S (1 at 2.02 and 3 at 2.05 Å)", "S1": "1 P at 2.02 Å, 1 Eu at 2.95 Å and 3 Na (1 at 3.06 and 2 at 3.53 Å)", "S2": "1 P at 2.05 Å and 3 Eu (1 at 2.98 and 2 at 3.40 Å)", "S3": "1 P at 2.05 Å, 2 Na at 2.93 and 3.00 Å and 2 Eu at 3.00 and 3.06 Å"}, "shortest_distances_of_other_pairs_Å": {"Eu–P": 3.45, "Na–P": 3.49}, "lowest_mixture_of_other_formulas": [{"formula": "EuPS3", "space_group": "P2_1/c", "share_of_atoms": 0.429, "formation_energy_eV_per_atom": -1.291, "structure_is_from": "the Materials Project"}, {"formula": "Na4P2S6", "space_group": "C2/m", "share_of_atoms": 0.343, "formation_energy_eV_per_atom": -1.012, "structure_is_from": "the Materials Project"}, {"formula": "NaEu2S3", "space_group": "Immm", "share_of_atoms": 0.171, "formation_energy_eV_per_atom": -2.117, "structure_is_by_analogy": true}, {"formula": "S", "share_of_atoms": 0.057}], "energy_above_that_mixture_meV_per_atom": 5}, "structure": {"cell": {"a": 6.508, "b": 6.556, "c": 8.225, "beta": 104.73}, "sites": [["Na", "2e", 0.2309, 0.25, 0.0451], ["Eu", "2e", 0.2234, 0.25, 0.546], ["P", "2e", 0.7828, 0.25, 0.7059], ["S", "2e", 0.5763, 0.25, 0.853], ["S", "2e", 0.6377, 0.25, 0.4533], ["S", "4f", 0.0171, 0.5029, 0.2455]], "relaxed_in": "r²SCAN", "before_relaxation": {"source": "a calculated one from the Open Quantum Materials Database", "space_group": "P2_1/m", "cell": {"a": 6.474, "b": 6.506, "c": 8.244, "beta": 104.9}, "sites": [["Na", "2e", 0.2202, 0.25, 0.0461], ["Eu", "2e", 0.2279, 0.25, 0.5482], ["P", "2e", 0.7832, 0.25, 0.7005], ["S", "2e", 0.581, 0.25, 0.8516], ["S", "2e", 0.6338, 0.25, 0.4488], ["S", "4f", 0.013, 0.5012, 0.2508]]}}, "notes_on_the_results": {"notes": ["Through its 7 S, Na shares a face with 1 Eu, edges with 4 Na, 1 Eu and 3 P, and corners with 2 Na, 6 Eu and 1 P. Through its 8 S, Eu shares a face with 1 Na, edges with 1 Na, 4 Eu and 4 P, and corners with 6 Na and 2 Eu. Through its 4 S, P shares edges with 3 Na and 4 Eu, and a corner with 1 Na.", "The formation energy is relative to bcc Na, distorted bcc Eu (antiferromagnetic in r²SCAN), black P (measured enthalpies usually start from red P or else from white P, which lies higher) and orthorhombic S₈.", "The crystal lies 10 meV per atom above another structure of this formula, one from our own calculations in space group Ama2. That structure has a formation energy of −1.269 eV per atom and 23.3 Å³ per atom, and is listed with 14 atoms in its primitive cell. On its own mesh of k-points, that structure's gap is 0.5 eV in r²SCAN (a full calculation may find another magnetic order, and a gap that differs by about 1 eV).", "The magnetic order is undecided, since the lowest states are too close to rank with confidence.", "The band gap is indirect, from Γ to the zone-boundary point k = (0.5, 0, 0). Both edges of the gap belong to the majority spin. The least direct gap within one spin lies at the zone-boundary point k = (0.5, 0, 0). r²SCAN puts europium's filled 4f states too high, so the real gap may be much wider than r²SCAN's. Here k is in the reciprocal axes of the conventional cell."]}, "run_times": {"relaxation_and_ground_state": ["The learned potential PET-OMat, first guess at the structure, which DFT may not use (14 atoms): 12 s on 4 vCPUs (AMD EPYC).", "r²SCAN single point (14 atoms, 30 k-points, spin-polarised): 11 s on 4 vCPUs (AMD EPYC).", "r²SCAN single point, 18 runs (spin-polarised): from 9 s (28 atoms, 36 k-points, light settings) to 36 s (28 atoms, 60 k-points) on 16 vCPUs (Intel Xeon), summing to 5.3 min.", "r²SCAN relaxation (14 atoms, 60 k-points, spin-polarised, 7 steps): 29 s on 16 vCPUs (Intel Xeon).", "r²SCAN single point with band energies, 3 runs (14 atoms, 120 k-points, spin-polarised): from 26 s (bands at 20 k-points) to 36 s (bands at 43 k-points) on 16 vCPUs (Intel Xeon), summing to 95 s.", "Together these used 2.0 vCPU-hours."]}}